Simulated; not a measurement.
{"formula": "NaTlSn2F6", "space_group": "R3", "property": "effective masses", "method": {"name": "r²SCAN+rVV10 without spin–orbit coupling or phonons, as the bare bands' conductivity masses, averaged over each edge's carriers at 300 K", "program": "The DFT code and BoltzTraP2 26.3.1", "known_error": "Without spin–orbit coupling, masses in compounds of Tl, Pb, Bi, Po or At can be far off, and in our tests on two lead chalcogenides were about four times the measured ones or more."}, "notes": ["A carrier's mass is the harmonic mean over directions.", "The distance to the next band is the least at one k-point, among the states within 0.1 eV of the edge.", "Spin–orbit coupling on its heavy atoms can change the masses markedly.", "Coordinates of k are in the reciprocal axes of the conventional cell.", "The remaining notes are on the crystal's structure and ground state.", "Without spin–orbit coupling, the gap in r²SCAN+rVV10 of a halide of Tl or Pb is typically about 10% too narrow.", "With spin–orbit coupling a gap in r²SCAN+rVV10 is usually too narrow, so it needn't be nearer the real one than the gap without."], "structure": {"cell": {"a": 6.191, "c": 17.25}, "sites": [["Na", "3a", 0, 0, 0], ["Tl", "3a", 0, 0, 0.4191], ["Sn", "3a", 0, 0, 0.2031], ["Sn", "3a", 0, 0, 0.6544], ["F", "9b", 0.0401, 0.4578, 0.3953], ["F", "9b", 0.1295, 0.7511, 0.9453]], "relaxed_in": "r²SCAN+rVV10", "starting_structure": "a calculated one from the Alexandria database"}, "values": {"electron_mass_mₑ": 1.1, "electron_masses_by_direction_mₑ": {"in the ab plane": 0.83, "along c": 3.1}, "electron_density_of_states_mass_mₑ": 3.7, "effective_density_of_conduction_states_at_300_K_per_cm3": 1.8e+20, "conduction_bottom_at": "near k = (0.28, 0.41, 0.51)", "distance_to_the_next_conduction_band_eV": 0.5, "hole_mass_mₑ": 2.3, "hole_masses_by_direction_mₑ": {"in the ab plane": 2.8, "along c": 1.7}, "hole_density_of_states_mass_mₑ": 2.3, "effective_density_of_valence_states_at_300_K_per_cm3": 8.8e+19, "valence_top_at": "Γ", "distance_to_the_next_valence_band_eV": 0.79}, "ground_state": {"method": "r²SCAN+rVV10", "program": "dft", "energy_above_hull_meV_per_atom": 48, "magnetic_order": "none"}, "run_times": {"this_property": ["r²SCAN+rVV10 single point with band energies, 2 runs (10 atoms, 4×4×4 k-mesh): 11 s (bands at 1 k-point) and 22 s (bands at 56 k-points) on 4 vCPUs (Intel Xeon).", "r²SCAN+rVV10 single point with band energies, 4 runs (10 atoms, 4×4×4 k-mesh): from 15 s (bands at 251 k-points) to 24 s (bands at 320 k-points) on 16 vCPUs (Intel Xeon), summing to 73 s.", "BoltzTraP2, band interpolation and Boltzmann transport (10 atoms, 3 bands, 555 irreducible k-points): 5 s on 4 vCPUs (AMD EPYC).", "Together these used 22 vCPU-minutes."]}}